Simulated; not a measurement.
{"formula": "Sr2La2MgRu3O12", "space_group": "P2_1/c", "property": "band gap", "method": {"name": "HSE06, without phonons or spin–orbit coupling", "program": "dft", "known_error": "In our one test on a magnet of a 4d or 5d metal HSE06's gap was about 2 eV wider than the measured one, and in 44 magnetic insulators of 3d metals it missed by 0.7 eV on average."}, "notes": ["The least direct gap is taken within one spin.", "HSE06's band edges were sought on its k-mesh, at points where the ground state's bands lie at or near their edges, and where its own levels pointed to a narrower gap. So a place that symmetry doesn't fix is usually taken from those bands, and is only rough.", "Coordinates of k are in the reciprocal axes of the conventional cell.", "The remaining notes are on the crystal's structure and ground state.", "Without a U, r²SCAN can turn an insulating oxide or halide with moments into a metal.", "r²SCAN can give a metal moments that are too large, or that the real one lacks, and can choose the wrong order."], "caution": "Some of these results are doubtful; see the notes after them.", "structure": {"cell": {"a": 15.864, "b": 5.547, "c": 5.557, "beta": 90.22}, "sites": [["Sr", "4e", 0.3764, 0.0043, 0.4706], ["La", "4e", 0.1163, 0.5076, 0.0321], ["Mg", "2a", 0, 0, 0], ["Ru", "2b", 0.5, 0, 0], ["Ru", "4e", 0.2517, 0.0046, 0.9974], ["O", "4e", 0.0154, 0.7009, 0.7999], ["O", "4e", 0.1301, 0.0662, 0.9871], ["O", "4e", 0.2303, 0.7163, 0.7813], ["O", "4e", 0.2674, 0.2154, 0.7141], ["O", "4e", 0.3767, 0.5598, 0.5051], ["O", "4e", 0.4841, 0.2196, 0.7196]], "relaxed_in": "r²SCAN", "starting_structure": "a calculated one from the Alexandria database"}, "values": {"band_gap_eV": 0.85, "gap_type": "indirect", "valence_top_at": "zone-boundary point k = (0.5, 0.5, −0.5)", "conduction_bottom_at": "near k = (0.5, 0.33, −0.17)", "least_direct_gap_eV": 0.98, "least_direct_gap_at": "zone-boundary point k = (0, 0, 0.5)"}, "ground_state": {"method": "r²SCAN", "program": "dft", "energy_above_hull_meV_per_atom": 20, "band_gap_eV": 0.0, "magnetic_order": "ferromagnetic", "kind_of_order_is_decided_in_this_method": false}, "notes_on_the_results": {"notes": ["Both edges belong to the minority spin.", "HSE06's state is the lower of two that were found with the d or f orbitals filled differently, by 3 meV per atom.", "HSE06 can hold up moments and open a false gap in a compound of a 4d or 5d metal that is really a metal, as many ruthenates and molybdates are.", "The structure was relaxed as a metal's, since r²SCAN leaves it no gap.", "The remaining notes are on the crystal's structure and ground state.", "Another structure of this formula, one from the Materials Project in space group P1, lies 16 meV per atom below the crystal.", "The magnetic order is undecided, since the lowest states are too close to rank with confidence.", "The ground state leaves out spin–orbit coupling, which is strong on Ru, and can change or remove the moments, and with them the order and any gap."]}, "run_times": {"this_property": ["HSE06 single point with band energies, 3 runs (40 atoms, 36 k-points, spin-polarised): from 2.9 min (bands at 7 k-points) to 10 min (bands at 11 k-points) on 32 vCPUs, summing to 18 min.", "PBEsol+U single point, 6 runs (40 atoms, 9 k-points, spin-polarised): 50 s to 9.1 min each on 4 vCPUs (Intel Xeon), summing to 16 min.", "PBEsol+U search for the lowest filling of the orbitals (40 atoms, 9 k-points, spin-polarised, light settings): 13 min on 16 vCPUs (Intel Xeon).", "PBEsol+U single point (40 atoms, 9 k-points, spin-polarised): 46 s on 4 vCPUs (Intel Xeon).", "Together these used 14 vCPU-hours."]}}